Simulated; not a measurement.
{"formula": "HgSbI3", "space_group": "R-3", "property": "Mössbauer parameters", "of": {"nucleus": "121Sb"}, "method": {"name": "r²SCAN+rVV10", "program": "dft", "known_error": "In our tests its isomer shifts missed 16 measured ones by 0.5 mm/s on average, and its quadrupole couplings missed 83 measured ones of various elements, three of them Sb's, by 10% in the median."}, "notes": ["The parameters are for atoms at rest. Velocities are for the γ ray of 37.13 keV. The coupling is eQVzz, for the ground level's tabulated quadrupole moment Q of −543 mb (Stone, IAEA, INDC(NDS)-0833, 2021).", "The isomer shift is against InSb, from the density at the nucleus by a straight line that is fitted to the measured shifts of 16 sites. In our tests that line put InSb itself at +0.47 mm/s, and not at zero. How well it ranks similar crystals hasn't been tested.", "Spin–orbit coupling is left out, which can move the gradients at and beside Hg, Sb and I. In our tests it moved some heavy elements' by next to nothing, and Bi's in Bi₂Se₃ by over half.", "The remaining notes are on the crystal's structure and ground state.", "The gap of a halide in r²SCAN+rVV10 is typically 25 to 35% too narrow, by our tests.", "With spin–orbit coupling a gap in r²SCAN+rVV10 is usually too narrow, so it needn't be nearer the real one than the gap without."], "caution": "The crystal's structure or ground state is in some doubt; see the notes after the results.", "structure": {"cell": {"a": 7.369, "c": 27.7}, "sites": [["Hg", "6c", 0, 0, 0.165], ["Sb", "6c", 0, 0, 0.3341], ["I", "18f", 0.0054, 0.3401, 0.065]], "relaxed_in": "r²SCAN+rVV10", "starting_structure": "a calculated one from the Alexandria database"}, "values": {"sites": {"Sb": {"isomer_shift_mm_per_s": -8.31, "quadrupole_coupling_mm_per_s": -0.47, "Vzz_1e21_V_per_m2": 1.06, "asymmetry": 0, "Vzz_axis": "along c"}}}, "ground_state": {"method": "r²SCAN+rVV10", "program": "dft", "energy_above_hull_meV_per_atom": 122, "magnetic_order": "none"}, "notes_on_the_results": {"notes": ["By Löwdin's projections, Sb's valence shell holds 1.98 s and 2.45 p electrons, of which the p orbital along the axis of Vzz holds 0.81 electrons, and the two across it 0.82 each on average. These counts move charge from anions to cations, so they compare only between sites with like neighbours, and to about 0.03 electron. In our tests an imbalance of under 0.2 electron followed the gradient poorly. In a few test crystals an s electron was worth about −19 mm/s of shift, and a p electron +1.", "The remaining notes are on the crystal's structure and ground state.", "The crystal's strongest bonds, judged by their lengths, formed layers before its relaxation, and now form a three-dimensional network."]}, "run_times": {"this_property": ["r²SCAN+rVV10 single point with electric field gradients (10 atoms, 100 k-points): 40 s on 4 vCPUs (Intel Xeon).", "r²SCAN+rVV10 single point (10 atoms, 100 k-points): 50 s on 4 vCPUs (Intel Xeon).", "Together these used 6.0 vCPU-minutes."]}}